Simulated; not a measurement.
{"formula": "Rb3La2UTe6", "space_group": "C2/m", "property": "electric field gradients and quadrupole couplings", "method": {"name": "r²SCAN+rVV10", "program": "dft", "known_error": "In our tests on 74 crystals, none a known magnet or with a U, 83 quadrupole couplings lay typically 10% from the measured ones, but small ones can be far off, and in four salts with nearly degenerate d orbitals Fe's Mössbauer splittings were mostly 1.6 to 3 times too large."}, "notes": ["The gradients are for atoms at rest. Vzz is the tensor's principal value of largest size. A coupling is the size of eQVzz/h, for the isotope's tabulated quadrupole moment Q (Stone, IAEA, INDC(NDS)-0833, 2021). A site's number counts its element's sites in the structure's order.", "Spin–orbit coupling is left out, which can move the gradients at and beside U and Te. In our tests it moved some heavy elements' by next to nothing, and Bi's in Bi₂Se₃ by over half.", "The gradients are those of the magnetic state, whose order, uneven filling of the orbitals or slight distortion can give a site a gradient or an asymmetry that the structure's symmetry forbids. Where it makes a site's atoms differ, the largest is given. An NQR line leaves out the hyperfine field of that order, which would split it.", "The remaining notes are on the crystal's structure and ground state.", "A partly filled 5f shell has several states in r²SCAN, and a calculation can end in one that is up to 0.1 eV per atom above the lowest, with another gap and another ranking of the magnetic orders.", "The ground state's moments on uranium are the spins alone, without the orbital moments that spin–orbit coupling brings. The real moments on uranium, and their order, may be quite different, or they may vanish.", "With moments on an open 5f shell, the gap in r²SCAN+rVV10 was typically one to two thirds of HSE06's in our tests, both without spin–orbit coupling, which may narrow them.", "With spin–orbit coupling a gap in r²SCAN+rVV10 is usually too narrow, so it needn't be nearer the real one than the gap without.", "r²SCAN+rVV10 can choose the wrong magnetic order, or give one to a crystal that really has none."], "caution": "The crystal's structure or ground state is in some doubt; see the notes after the results.", "values": {"sites": {"Rb1": {"Vzz_1e21_V_per_m2": -2.62, "asymmetry": 0.07, "isotope": "87Rb", "quadrupole_coupling_size_MHz": 8.46, "highest_NQR_line_MHz": 4.23}, "Rb2": {"Vzz_1e21_V_per_m2": -2.6, "asymmetry": 0.03, "isotope": "87Rb", "quadrupole_coupling_size_MHz": 8.4, "highest_NQR_line_MHz": 4.2}, "La": {"Vzz_1e21_V_per_m2": 1.92, "asymmetry": 0.02, "Vzz_axis": "at 57° to its shortest bond (to Te)", "isotope": "139La", "quadrupole_coupling_size_MHz": 9.56, "highest_NQR_line_MHz": 2.05}, "U": {"Vzz_1e21_V_per_m2": null}, "Te1": {"Vzz_1e21_V_per_m2": 0.27, "asymmetry": 0.79}, "Te2": {"Vzz_1e21_V_per_m2": 0.25, "asymmetry": 0.64}}}, "structure": {"cell": {"a": 8.113, "b": 14.053, "c": 8.847, "beta": 107.8}, "sites": [["Rb", "2a", 0, 0, 0], ["Rb", "4g", 0, 0.332, 0], ["La", "4h", 0, 0.1665, 0.5], ["U", "2d", 0, 0.5, 0.5], ["Te", "4i", 0.2406, 0, 0.7097], ["Te", "8j", 0.2344, 0.3353, 0.7091]], "relaxed_in": "r²SCAN+rVV10", "starting_structure": "a calculated one from the Alexandria database"}, "ground_state": {"method": "r²SCAN+rVV10", "program": "dft", "energy_above_hull_meV_per_atom": 0, "magnetic_order": "ferromagnetic", "kind_of_order_is_decided_in_this_method": false}, "notes_on_the_results": {"notes": ["In 10²¹ V/m², Vzz comes out as +1.4 (asymmetry 0.13) at U. That isn't given as a value, since the f shell may be partly filled, and this calculation can't be relied on for which of its orbitals are filled.", "The remaining notes are on the crystal's structure and ground state.", "The magnetic order is undecided, since the lowest states are too close to rank with confidence.", "The gap depends on the order: in r²SCAN+rVV10 and on the same k-points, another state, with opposed spins and no net moment, has a gap that is 0.05 eV wider.", "The magnetic order is in doubt, since the runs that ranked the orders may have filled the orbitals differently."]}, "run_times": {"this_property": ["r²SCAN+rVV10 single point with electric field gradients (12 atoms, 100 k-points, spin-polarised): 2.1 min on 16 vCPUs (Intel Xeon)."]}}